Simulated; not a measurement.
{"title": "A matched pair for the selective deposition of Ru: Ru(PhEt)(Et-chd), with no inhibitor, on Cl-terminated Si and on SiO₂", "precursor": "Ru(PhEt)(Et-chd) [(1-ethyl-1,4-cyclohexadiene)(ethylbenzene)ruthenium]", "co-reactant": "H₂ [hydrogen]", "series": ["Selective deposition: Ru(PhEt)(Et-chd) [(1-ethyl-1,4-cyclohexadiene)(ethylbenzene)ruthenium], with no inhibitor, on two surfaces. The first is each member in turn, and the second is amorphous SiO₂ with 4.1 OH per nm²", "Selective deposition: each precursor, with no inhibitor, on two surfaces. The first is Si(100)-(2×1), with one Cl on each dimer atom, and the second is amorphous SiO₂ with 4.1 OH per nm²"], "method": "Plane-wave PAW DFT, on periodic slabs. Learned potentials quenched any glass and proposed the poses and paths, and r²SCAN+rVV10 refined the lowest, so it gives the structures, bond lengths and charges. The other functionals' energies are single points on those structures, with hybrids only where the slab has a gap. A lower pose or path may exist, and only a few sorts of first reaction were searched.", "known_errors": "Such calculations failed our test of whether they predict a measured selectivity. A kinetic rule, which we fixed beforehand, turned their energies into a call of growth on one surface, on the other, or with no selectivity. It was right for 22 of 50 published cases (44%), where always saying “no selectivity” is right for 25. Of the 25 selective cases it got 6 and had 3 backwards, and it called 9 of the other 25 selective. Where all the functionals agreed it was right for 19 of 38. On 24 further cases it got 11, as does that same guess. This tests the slabs, the energies and that rule together, and says nothing of any one energy's accuracy. The simpler comparisons of rates that are given here weren't tested themselves, and neither they nor the methods' agreement should be read as a forecast of whether or where a film grows. Each surface is one small, ideal patch, which is taken to stay as it is. A rate is that of the most reactive site that was found, however scarce, so a face with few such sites can seem as reactive as one with many. Steps, grain boundaries, dirt, later reactions, the precursor's decomposition in the gas and the growth of nuclei are left out, so a ratio of first steps' rates isn't a film's selectivity. This method's transition states missed our check against measurements: r²SCAN+rVV10 put 18 of 19, mostly of small molecules on silicon and metals, lower against the gas than experiments do, and was off by 0.38 eV on average (76% of their mean size, or 3.7 decades in a rate at 250 °C), and rev-vdW-DF2 by 0.30 eV (59%). A second check judged r²SCAN+rVV10's mean errors by pass marks that we fixed beforehand. Its measurements are mostly of small molecules, and its desorptions mostly of weakly bound ones, near 200 K. The 55 free-energy barriers to desorption from metals were 22% off, mostly too high, which passes, but is no better than guessing one value for all (rev-vdW-DF2 was 30% off, mostly too low, and misses). Without Au and Ag r²SCAN+rVV10's error is 32%, which would miss. The 31 on bare oxides and graphite were 18% off, which passes (rev-vdW-DF2 was 29% off, and misses). The 20 prefactors of desorption were 1.5 decades off, mostly too high, which only just passes, but is no better than guessing one value for all. The 16 free-energy barriers to a first reaction on metals were 26% off, mostly too low, which misses (rev-vdW-DF2 was 26% off, mostly too low, and misses). The 14 free-energy barriers to a layer's decomposition on metals were 51% off, mostly too high, which misses, and is no better than guessing one value for all (rev-vdW-DF2 was 50% off, and misses). The worst was four times too high, in a perfect layer that left its fragments no free site, and 3 more layers gave no value. The 10 chances that a precursor reacts at a collision were 4.2 decades off, too high in 8, which misses, and is no better than guessing one value for all (rev-vdW-DF2 was 4.0 decades off, too high in 8, and misses). About half of those references are our estimates from the dose that saturates a face, whereas the calculation is for its best site. The 12 chances that H₂ or CH₄ reacts at a collision with a metal were 1.6 decades off, too high in 12, which passes (rev-vdW-DF2 was 1.0 decades off, too high in 10, and passes). The 43 full layers' densities were 27% off, which misses. On metals the outcome was right for 42 of 43 molecules that react on heating, and 18 of 27 that leave whole, which misses. Another 5 of its slowest cases hadn't ended. No rate was checked for a precursor of Mo, Ru or Hf, on a native oxide, or for any precursor on a layer. The SiO₂ slab isn't in its lowest form. The values here count from the slab as it was prepared, unless they say otherwise.", "definitions": "Energies are electronic ones, in eV, with no zero-point term. A binding energy, a top and a reaction energy count from the surface and the molecule apart, and are negative where they lie lower. A reaction's top is its highest saddle, or what stands in for one, and its products may lie higher still. Its barrier is that top above the whole molecule's bound state, as it's given. No barrier was searched between that state and the gas or a path's start, so the desorption barrier is taken as the binding's size. A reaction's values are those of the site where its path was followed, and its product may lie lower at another. A table of the fastest reaction's rates takes each method's own fastest at each temperature. A star marks what is bound to the surface, and ·H a molecule or ligand that has taken up a hydrogen.", "rates": {"about": "Rates are by transition-state theory, from each named method's energies on r²SCAN+rVV10's structures, with a value for each temperature. The spread is the range of the methods' logarithms. rev-vdW-DF2 and optB88-vdW are close kin, so their agreement shows little. Gases are ideal, with their translation, rigid rotation, symmetry number and spin. Calculated vibrations are r²SCAN+rVV10's harmonic ones, of the whole molecule and of the surface's light atoms that it engages. A small imaginary one counts as real, and any under 50 cm⁻¹ is raised to that. Estimated vibrations come from a rule of ours, which turns a gas's rigid motions into soft vibrations and is fitted to calculated ones, so their prefactors are only typical ones. On 919 calculated states, most of them outside that fit, it misses the free energy's thermal part by 12% on average (about 13-fold in a rate at 280 °C), and by far more with bulky ligands, so it's shifted to match a like calculated state where there is one. Where H₂ meets a precursor's fragment, the estimate for a top or an added product is instead the median of the like calculated ones, which misses those by 7% on average. Every site is taken to cover 0.2 nm², to match the calculated one, to ignore its neighbours and to trap each molecule that strikes it while it's empty. Desorption follows from that by detailed balance. “At once” marks a constant over kT/h, about 10¹³ s⁻¹, where this theory fails and no spread is given. A reaction's rate is how fast an unreacted site is converted for good, if that were its only reaction. A product can fall back until its by-product leaves, or until a further step uses it up, which is assumed to take a second. Only the time that a site spends unreacted is counted, so a rate can exceed that step's. The rate includes the wait for a molecule, so it can't exceed the collisions, and methods that all reach that limit may still differ on the barrier. Tunnelling, other conformers and a weakly bound molecule's free gliding are left out, so the spread isn't the whole error. These are single steps on an ideal face, and not rates of growth.", "celsius": [150, 250, 350], "pressures_Pa": {"precursor": 10, "co-reactant": 100}}, "surfaces": {"Cl-terminated Si": {"is": "Si(100)-(2×1), with one Cl on each dimer atom", "slab's_band_edges_from_the_vacuum_eV": {"r²SCAN+rVV10": {"highest_filled": -6.22, "lowest_empty": -4.71}, "HSE06-D3(BJ)": {"highest_filled": -6.55, "lowest_empty": -4.6}}}, "SiO₂": {"is": "amorphous SiO₂ with 4.1 OH per nm²", "note": "This is one patch of 1.5 nm² of one glass, whose sites differ from each other and from other patches'. It has strained small rings, and hollows about 5 Å deep.", "its_form_here": "These are the values of another form of the surface, 0.02 eV below the prepared one in r²SCAN+rVV10, to which it relaxed once a molecule was taken off.", "slab's_band_edges_from_the_vacuum_eV": {"r²SCAN+rVV10": {"highest_filled": -7.92, "lowest_empty": -1.73}, "HSE06-D3(BJ)": {"highest_filled": -8.86, "lowest_empty": -1.54}}}}, "precursor_on_the_clean_surfaces": {"Cl-terminated Si": {"cell": "1.18 nm², 80 atoms before the gas, 2×2 k-points and 510 eV", "doubts": ["Some of these results are doubtful; see the notes after them."], "whole_molecule": {"shortest_distances_Å": {"its H to the face's Cl": 2.76}, "its_most_stretched_bond": "Ru–C, by 4%", "binding_energy_eV": {"r²SCAN+rVV10": -0.74, "rev-vdW-DF2": -0.68, "optB88-vdW": -0.97, "HSE06-D3(BJ)": -0.74, "spread": "0.29 eV (39%)"}, "vibrations": "calculated", "desorption": {"log10_prefactor_per_second_at_250_C": 18.1, "log10_rate_constant_per_second": {"r²SCAN+rVV10": [10.6, 12.0, 13.0], "rev-vdW-DF2": [11.2, 12.6, "at once"], "optB88-vdW": [7.8, 9.8, 11.1], "HSE06-D3(BJ)": [10.6, 12.0, 13.0], "spread": [3.4, 2.8, null]}}}, "fastest_reaction_by_r²SCAN+rVV10_at_250_C": {"equation": "Ru(PhEt)(Et-chd) → Ru(PhEt)* + Et-chd", "doubts": ["Some of these results are doubtful; see the notes after them."], "sort": "loss of its Et-chd to the gas", "lengths_at_its_top_Å": {"Ru–C, parting": 4.61, "Ru–Cl, forming": 2.68}, "barrier_eV": {"r²SCAN+rVV10": 1.86, "rev-vdW-DF2": 2.05, "optB88-vdW": 1.95, "HSE06-D3(BJ)": 1.66, "spread": "0.39 eV (21%)"}, "top_eV": {"r²SCAN+rVV10": 1.12, "rev-vdW-DF2": 1.37, "optB88-vdW": 0.98, "HSE06-D3(BJ)": 0.92, "spread": "0.45 eV (40%)"}, "desorption_barrier_of_the_by_product_eV": {"r²SCAN+rVV10": 0.51, "rev-vdW-DF2": 0.5, "optB88-vdW": 0.71, "HSE06-D3(BJ)": 0.58, "spread": "0.21 eV (41%)"}, "vibrations": "calculated", "log10_prefactor_per_second_at_250_C": 13.9, "notes_on_the_results": {"doubts": ["The total spin changes on its way, and that crossing wasn't calculated.", "On its path the molecule comes near its periodic image, so the values include that contact."]}}, "log10_rate_of_the_fastest_reaction_per_site_per_second": {"r²SCAN+rVV10": [-15.2, -12.3, -10.4], "rev-vdW-DF2": [-18.0, -14.7, -12.3], "optB88-vdW": [-13.4, -10.9, -9.2], "HSE06-D3(BJ)": [-12.7, -10.4, -8.7], "spread": [5.3, 4.3, 3.6]}, "notes_on_the_results": {"doubts": ["The bound molecule comes within 2.4 Å of its periodic image, so its energy includes that contact.", "In r²SCAN+rVV10 the bound molecule closes the slab's gap, so part of an electron has probably moved between them, and the binding may depend more than usual on the cell and the functional."]}}}, "co_reactant_on_what_the_precursor_leaves_at_250_C": {"SiO₂": {"the_fragment": "It's the product of O–H* + Ru(PhEt)(Et-chd) → O–Ru(PhEt)(Et-chd·H)*. The fragment is taken as given. By r²SCAN+rVV10 at 250 °C and 10 Pa it forms at 10^3.9 s⁻¹ for each site, and falls back at 10^7.6 s⁻¹. That first reaction has doubts of its own. ·H₂ marks a ligand that has taken up two hydrogens. An atom that is called the face's may be the fragment's.", "cell": "1.45 nm², 140 atoms before the gas, 1×1 k-points and 540 eV", "whole_molecule": {"shortest_distances_Å": {"its H to the face's O": 2.64}, "bader_charge_of_the_bound_molecule_e": 0.0, "binding_energy_eV": {"r²SCAN+rVV10": -0.07, "rev-vdW-DF2": -0.08, "optB88-vdW": -0.11, "HSE06-D3(BJ)": -0.09, "ωB97M-V": -0.09, "spread": "0.04 eV"}, "vibrations": "calculated", "desorption": {"log10_rate_constant_per_second": {"r²SCAN+rVV10": ["at once", "at once", "at once"], "rev-vdW-DF2": ["at once", "at once", "at once"], "optB88-vdW": [12.9, 12.9, 13.0], "HSE06-D3(BJ)": ["at once", "at once", 13.1], "ωB97M-V": ["at once", "at once", 13.1]}}}, "fastest_reaction_by_r²SCAN+rVV10_at_250_C": {"equation": "Ru(PhEt)(Et-chd·H)* + H₂ → RuH(PhEt)(Et-chd·H)* + H*, with that H on an atom that held the fragment, and then RuC₁₆H₂₄ leaves to the gas", "doubts": ["Some of these results are doubtful; see the notes after them."], "sort": "scission of its H–H bond across the fragment's bond to the face", "lengths_at_its_top_Å": {"H–H, parting": 0.75, "H–O, forming": 2.53, "Ru–H, forming": 3.1}, "barrier_eV": {"r²SCAN+rVV10": 0.83, "rev-vdW-DF2": 0.83, "optB88-vdW": 0.8, "HSE06-D3(BJ)": 0.71, "ωB97M-V": 0.74, "spread": "0.12 eV (14%)"}, "reaction_energy_with_the_by_product_in_the_gas_eV": {"r²SCAN+rVV10": 1.11, "rev-vdW-DF2": 1.04, "optB88-vdW": 1.51, "HSE06-D3(BJ)": 1.09, "ωB97M-V": 1.23, "spread": "0.47 eV (42%)"}, "desorption_barrier_of_the_by_product_eV": {"r²SCAN+rVV10": 1.49, "rev-vdW-DF2": 1.35, "optB88-vdW": 1.76, "HSE06-D3(BJ)": 1.61, "ωB97M-V": 1.59, "spread": "0.41 eV (28%)"}, "vibrations": "calculated and estimated", "log10_prefactor_per_second_at_250_C": 12.2, "notes_on_the_results": {"doubts": ["Its saddle is very loose, or another motion's.", "Its by-product was taken away and the rest relaxed. A short scan of any bond that held it met nothing harder than the reaction itself, but no saddle was searched for, so the rate is an upper limit.", "A path with a saddle 0.68 eV lower was passed over, for its poorer product or its other stages."]}}, "log10_rate_of_the_fastest_reaction_per_site_per_second": {"r²SCAN+rVV10": [-4.1, -2.4, -1.2], "rev-vdW-DF2": [-4.1, -2.4, -1.2], "optB88-vdW": [-3.3, -1.9], "HSE06-D3(BJ)": [-1.9, -0.7, 0.1], "ωB97M-V": [-3.2, -1.7, -0.4]}, "other_reactions": [{"equation": "Ru(PhEt)(Et-chd·H)* + H₂ → RuH(PhEt)* + Et-chd·H₂", "r²SCAN+rVV10": {"reaction_energy_with_the_by_product_in_the_gas_eV": 0.34}, "notes_on_the_results": {"doubts": ["A path with a saddle 0.34 eV lower was passed over, for its poorer product or its other stages."]}}, {"equation": "Ru(PhEt)(Et-chd·H)* + H₂ → Ru(Et-chd·H)(H₂)* + PhEt", "doubts": ["Some of these results are doubtful; see the notes after them."], "r²SCAN+rVV10": {"reaction_energy_with_the_by_product_in_the_gas_eV": 1.36}, "notes_on_the_results": {"doubts": ["Its top is a constrained structure, and no saddle."]}}]}}, "comparison": {"about": "These are calculated steps on ideal slabs, and no forecast of whether or where a film grows, even where the methods agree. A rule that we built on such steps called 22 of 50 published cases of selective deposition rightly (44%), where always saying “no selectivity” gets 25. What follows comes from the same states as the rates above. The precursor's uptake is how often an empty site gains it for at least a second. Where the bound molecule stays that long, every collision is assumed to count, less any that a calculated saddle before that state turns back. Otherwise it's the collisions times the chance of its likeliest reaction that leaves its central atom there. It has a range where a product can fall back or carry that atom off, or where the whole molecule, if it ignored its neighbours, would fill most sites but leaves within a second, as the further step that uses that state up takes a second or no time. Where r²SCAN+rVV10 has a by-product leave within that second, its calculated exit is the further step, and gives no range.", "log10_of_the_precursor's_uptake_on_Cl-terminated Si_over_that_on_SiO₂": {"r²SCAN+rVV10": ["-19.3 to -14.9", "-16.2 to -9.0", "-13.5 to -5.9"], "rev-vdW-DF2": ["-21.7 to -15.6", "-17.4 to -9.5", "-14.3 to -7.1"], "optB88-vdW": [-16.7, "-15.1 to -10.5", "-13.3 to -7.4"], "HSE06-D3(BJ)": ["-16.9 to -11.8", "-14.3 to -6.4", "-12.0 to -3.9"], "spread": [5.0, 4.1, 3.5]}, "at_250_C": "By r²SCAN+rVV10, on Cl-terminated Si the precursor is taken up by reacting (Ru(PhEt)(Et-chd) → Ru(PhEt)* + Et-chd), at under 10^-10 s⁻¹. On Cl-terminated Si that reaction may have an easier way than the one that is given, so the rate may be too low. On SiO₂ the precursor is taken up by reacting (O–H* + Ru(PhEt)(Et-chd) → O–Ru(PhEt)(Et-chd·H)*), at very roughly 10^-3 s⁻¹, or at very roughly 10^4 s⁻¹ if that product, which can fall back, is used up at once. On SiO₂ the top is approximate, so the rate is rough. On SiO₂ part of that reaction's way has no calculated top, so the rate may be too high. On SiO₂ that reaction may have an easier way than the one that is given, so the rate may be too low. Its calculated uptake is at least tenfold faster on SiO₂ by all 4 methods."}, "run_times": {"about": "Measured hours of all the calculations that this pair draws on, most of which other records share. A card is a GPU.", "programs": ["dft", "dft", "PET-MAD-S 1.6.0", "simple-dftd3 1.7"], "r²SCAN+rVV10": {"core_hours": 1082.32, "card_hours": 0.61}, "rev-vdW-DF2": {"core_hours": 24.3}, "optB88-vdW": {"core_hours": 28.34}, "HSE06-D3(BJ)": {"core_hours": 90.31, "card_hours": 0.14}, "ωB97M-V": {"core_hours": 180.86, "card_hours": 0.37}, "searches, and other runs": {"core_hours": 240.65, "card_hours": 0.29}}}